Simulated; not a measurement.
{"material": "I4/mmm WSi₂(101) on P6/mmm NbB₂(10-11)", "family": "joints between two conductors", "design": {"substrate": "NbB2", "film": "WSi2", "fit": 1}, "method": "One abrupt interface between two stoichiometric slabs in vacuum, at 0 K, with the film strained to the substrate. Indices are on the axes of each space group's standard setting. Each crystal was relaxed beforehand in r²SCAN+rVV10 in VASP. The learned potential PET-MAD ranked its faces and endings, and with D3 chose the arrangement, and but for magnetic metals and some other magnets set the film's thinning and inner displacements and each slab's far face, which DFT holds as they are. r²SCAN+rVV10 in our DFT code (PAW, 480 eV, dipole correction) relaxed up to 6 Å on each side of the interface, and the same atoms of each slab alone, for up to three pairs of endings. The values are those of the pair with the highest work of separation less the cost of its two cuts, which is the potential's less what the bare slabs gain in DFT.", "check_against_measurements": {"summary": "The works were compared with published values for 30 pairs. The 6 pairs of solid elements, whose values rest on estimated surface energies, were 0.27 J/m² off (root mean square), but the 24 of a metal on a carbide, nitride or boride, mostly measured as liquid drops and then raised by 28% (the median by which the solid metals' calculated surface energies exceed their liquids' measured surface tensions), were 1.3 J/m² too high on average, and their differences hardly beat predicting none (1.15 against 1.26 J/m²). The work functions of 41 faces, nearly all of elements, were 0.31 eV off, and 0.11 eV too low on average. Works between other compounds, and the distance, are unchecked. About a fifth of the library was added after this comparison: most of its magnets, ordered alloys and semimetals, every crystal of over 24 atoms, and those with Pr, Nd or a noble gas.", "properties": {"work of separation": {"bar": "missed, with an error in a change of 1.18 J/m², against a bar of 0.45 and 1.44 for predicting no change", "least_change_taken_as_resolved": "1.45 J/m²"}, "contact potential": {"bar": "missed, with an error in a change of 0.41 eV, against a bar of 0.30 and 0.82 for predicting no change", "least_change_taken_as_resolved": "0.45 eV"}}}, "warnings": ["Nothing tests how far the two crystals would react in time, or whether this interface could be grown. Other faces, endings or oxygen contents can give very different values."], "substrate": {"formula": "NbB2", "space_group": "P6/mmm", "lattice_lengths_A": [3.098, 3.098, 3.32], "face": "(10-11)", "cells_in_the_ending": 1, "outer_planes_before_relaxing": "B, Nb at 0.3 Å, B at 0.7 Å, B at 2.1 Å", "on_the_relaxed_bare_face": "each element's outermost atom lies at a depth of 0.0 Å for B and 0.4 Å for Nb", "bare_work_function_eV": 4.41}, "film": {"formula": "WSi2", "space_group": "I4/mmm", "lattice_lengths_A": [3.204, 3.204, 7.795], "face": "(101)", "cells_in_the_ending": 1, "outer_planes_before_relaxing": "Si, W at 1.0 Å, Si at 2.0 Å, Si at 3.0 Å", "on_the_relaxed_bare_face": "each element's outermost atom lies at a depth of 0.0 Å for Si and 1.0 Å for W", "note": "The lattice lengths are the unstrained crystal's, and the bare levels the strained film's.", "bare_work_function_eV": 5.17}, "fit": "2 cells of WSi₂(101) on 2 of NbB₂(10-11), with [1-1-1] along [2-1-1-3], in 26.4 Å² and 60 atoms; the film is strained by +1.1% and −3.1% in the plane and +0.7% along its normal", "values": {"work_of_separation_J_per_m2": 3.31, "shortest_distance_across_A": 2.06, "contact_potential_eV": 0.76}, "standard_errors": {}, "definitions": {"work_of_separation_J_per_m2": "The energy to part the interface into two relaxed slabs, with the film still strained.", "shortest_distance_across_A": "The shortest distance between an atom of the substrate and one of the film.", "contact_potential_eV": "The film's work function less the substrate's, on the bare faces that join."}, "search": ["the learned potential PET-MAD, with D3's dispersion, relaxed 32 placings, and has a work of separation of 3.91 J/m² for this one", "NbB₂ ends, before relaxing and in one cell of its face, in B, Nb at 0.3 Å, B at 0.7 Å, B at 2.1 Å", "WSi₂ ends, before relaxing and in one cell of its face, in Si, W at 1.0 Å, Si at 2.0 Å, Si at 3.0 Å"], "other_endings": [], "bonding": "shortest distance across 2.06 Å (Si–B, the film's atom first); contacts within 1.17 times their covalent radii and 0.7 Å of both atoms' shortest: Si–B 7.6 per nm² at 2.06 Å, W–B 7.6 per nm² at 2.53–2.62 Å, Si–Nb 11.3 per nm² at 2.60–2.73 Å, W–Nb 7.6 per nm² at 3.12–3.17 Å", "structure": {"cell_A": [[1.549, 4.268, 0.0], [-6.196, 0.0, 0.0], [0.0, 0.0, 38.4]], "symbols": "B Nb B B Nb B B Nb B B Nb B B Nb B B Nb B B Nb B B Nb B B Nb B B Nb B B Nb B B Nb B Si W Si Si W Si Si W Si Si W Si Si W Si Si W Si Si W Si Si W Si", "substrate_atoms": 36, "positions_from_the_learned_potential_A": [[-3.1, 1.91, 7.56], [-1.55, 0.12, 7.95], [-1.55, 2.54, 7.97], [-1.55, 3.64, 9.59], [-3.1, 1.81, 9.95], [-3.1, 4.22, 10.28], [-1.55, 1.08, 11.68], [-1.55, 3.49, 12.03], [-3.1, 1.62, 12.38], [-3.1, 2.75, 13.77], [-1.55, 0.89, 14.1], [-1.55, 3.3, 14.46], [-3.1, 0.15, 15.85], [-3.09, 2.56, 16.21], [-1.56, 0.71, 16.53], [-1.54, 1.84, 17.97], [-1.55, 4.26, 18.26], [-3.08, 2.3, 18.73], [0.0, 1.91, 7.56], [-4.65, 0.12, 7.95], [-4.65, 2.54, 7.97], [-4.65, 3.64, 9.59], [0.0, 1.81, 9.95], [0.0, 4.22, 10.28], [-4.65, 1.08, 11.68], [-4.65, 3.49, 12.03], [0.0, 1.62, 12.38], [-0.0, 2.75, 13.77], [-4.64, 0.89, 14.1], [-4.65, 3.3, 14.46], [-0.0, 0.15, 15.81], [-0.01, 2.55, 16.21], [-4.64, 0.71, 16.54], [-4.64, 1.81, 17.98], [1.53, 4.25, 18.13], [0.06, 2.4, 18.7], [-4.13, 0.38, 30.84], [-4.13, 2.8, 29.87], [-5.68, 0.96, 28.97], [-3.36, 1.26, 27.97], [-3.36, 3.69, 26.94], [-4.91, 1.86, 25.97], [-0.26, 0.04, 24.99], [-4.13, 0.34, 24.0], [-4.13, 2.78, 22.98], [-5.67, 0.97, 22.03], [-3.33, 1.26, 21.07], [-3.3, 3.65, 20.24], [-0.26, 2.52, 30.84], [-1.8, 0.66, 29.87], [-1.8, 3.09, 28.97], [0.51, 3.4, 27.97], [-1.04, 1.56, 26.94], [-1.03, 3.99, 25.97], [-2.58, 2.17, 24.99], [-0.25, 2.47, 23.99], [-1.8, 0.63, 22.98], [-1.78, 3.08, 22.05], [0.51, 3.37, 20.99], [-1.04, 1.44, 20.13]], "relaxed_positions_A": [[-3.1, 1.91, 7.56], [-1.55, 0.12, 7.95], [-1.55, 2.54, 7.97], [-1.55, 3.64, 9.59], [-3.1, 1.81, 9.95], [-3.1, 4.22, 10.28], [-1.55, 1.08, 11.68], [-1.55, 3.49, 12.03], [-3.1, 1.62, 12.38], [-3.1, 2.75, 13.77], [-1.56, 0.9, 14.1], [-1.55, 3.31, 14.47], [-3.1, 0.18, 15.86], [-3.1, 2.6, 16.2], [-1.55, 0.75, 16.55], [-1.54, 1.9, 17.96], [-1.55, 4.32, 18.28], [-3.08, 2.33, 18.75], [0.0, 1.91, 7.56], [-4.65, 0.12, 7.95], [-4.65, 2.54, 7.97], [-4.65, 3.64, 9.59], [0.0, 1.81, 9.95], [0.0, 4.22, 10.28], [-4.65, 1.08, 11.68], [-4.65, 3.49, 12.03], [0.0, 1.62, 12.38], [0.0, 2.75, 13.77], [-4.65, 0.91, 14.1], [-4.65, 3.31, 14.46], [-0.0, 0.18, 15.82], [-0.01, 2.59, 16.19], [-4.65, 0.74, 16.56], [-4.65, 1.87, 17.97], [1.52, 4.29, 18.15], [0.06, 2.43, 18.73], [-4.12, 0.41, 30.92], [-4.12, 2.82, 29.95], [-5.67, 0.98, 29.05], [-3.35, 1.29, 28.05], [-3.35, 3.72, 27.02], [-4.9, 1.88, 26.05], [-0.25, 0.07, 25.05], [-4.12, 0.37, 24.05], [-4.12, 2.82, 23.05], [-5.66, 0.99, 22.08], [-3.33, 1.29, 21.14], [-3.3, 3.7, 20.28], [-0.25, 2.54, 30.92], [-1.8, 0.69, 29.95], [-1.8, 3.11, 29.05], [0.52, 3.42, 28.05], [-1.03, 1.58, 27.02], [-1.02, 4.01, 26.05], [-2.57, 2.2, 25.05], [-0.24, 2.5, 24.05], [-1.8, 0.67, 23.03], [-1.78, 3.1, 22.09], [0.5, 3.4, 21.02], [-1.03, 1.49, 20.19]], "largest_force_eV_per_A": 0.023}, "run_times": ["structure search with the learned potential PET-MAD and D3 (60 atoms): 89 s on 16 vCPUs (AMD EPYC).", "r²SCAN+rVV10 relaxation of a slab in our DFT code, 3 runs (24 to 60 atoms): 36 to 72 s each on 16 vCPUs (AMD EPYC).", "r²SCAN+rVV10 single point of a slab in our DFT code, 3 runs (24 to 60 atoms): 21 to 89 s each on 16 vCPUs (AMD EPYC)."]}